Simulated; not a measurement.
{"formula": "CeSc(BO3)2", "space_group": "R-3", "property": "band gap", "method": {"name": "HSE06, without phonons or spin–orbit coupling", "program": "dft", "known_error": "We have no test on such magnets, and in our tests on 44 magnetic insulators of 3d metals HSE06 missed the measured gap by 0.7 eV on average."}, "notes": ["The remaining notes are on the crystal's structure and ground state.", "r²SCAN+U can choose the wrong magnetic order, or give one to a crystal that really has none."], "caution": "The crystal's structure or ground state is in some doubt; see the notes after the results.", "structure": {"cell": {"a": 4.96, "c": 16.428}, "sites": [["Ce", "3a", 0, 0, 0], ["Sc", "3b", 0, 0, 0.5], ["B", "6c", 0, 0, 0.2418], ["O", "18f", 0.0386, 0.2947, 0.2438]], "relaxed_in": "r²SCAN+U (U = 1 eV on Ce)", "starting_structure": "a calculated one from the Alexandria database"}, "values": {"band_gap_eV": 4.68, "gap_type": "direct", "valence_top_at": "Γ", "conduction_bottom_at": "Γ", "least_direct_gap_eV": 4.68, "sizes_of_the_largest_moments_within_atomic_spheres_μB": {"Ce": 0.95}}, "ground_state": {"method": "r²SCAN+U", "program": "dft", "energy_above_hull_meV_per_atom": 7, "band_gap_eV": 2.09, "magnetic_order": "ferromagnetic", "kind_of_order_is_decided_in_this_method": false}, "notes_on_the_results": {"notes": ["Both edges belong to the majority spin.", "The remaining notes are on the crystal's structure and ground state.", "The magnetic order is undecided, since the lowest states are too close to rank with confidence.", "The gap depends on the order: in r²SCAN+U and on the same k-points, another state, with opposed spins and no net moment, has a gap that is 0.06 eV wider."]}, "run_times": {"this_property": ["HSE06 single point with band energies (10 atoms, 81 k-points, bands at 3 k-points, spin-polarised): 3.0 min on 16 vCPUs (Intel Xeon)."]}}